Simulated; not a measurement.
{"formula": "InTeSe", "space_group": "P2_1/c", "property": "large polarons", "method": {"name": "r²SCAN+rVV10, by Fröhlich's model and Feynman's solution of it, from the band masses, the Born charges and the vibrations at Γ, with the response to a field in r²SCAN", "program": "dft", "known_error": "In our tests on six simple semiconductors and halides, the electrons' coupling lay within 20% of the value that follows from measurements in five (listed by Devreese, arXiv:cond-mat/0004497) and was half of it in CuCl (whose measured phonon we took from memory), and holes, edges of d or f bands and compounds of Pb, Bi or Po weren't tested."}, "notes": ["Spin–orbit coupling is left out. Where an edge is made of the levels of In or Te or Se, other than s levels, it can change that carrier's mass severalfold, and the other values change with the mass.", "Masses are in electron masses, at the polar phonons' energy from each band edge, and α is the Fröhlich coupling. The model leaves out short-range forces, which can trap a carrier whatever its α.", "Here k is in the reciprocal vectors of the cell that is given.", "The remaining notes are on the crystal's structure and ground state.", "Without spin–orbit coupling, a narrow gap in r²SCAN+rVV10 of a compound of Sb, Te, Hg or Tl can be too wide as well as too narrow."], "caution": "Some of these results are doubtful; see the notes after them.", "values": {"electron_frohlich_coupling": null, "electron_polaron_binding_meV": null, "electron_polaron_mass_m_e": null, "hole_frohlich_coupling": 0.827, "hole_polaron_binding_meV": 12, "hole_polaron_mass_m_e": 0.54, "mean_longitudinal_polar_phonon_meV": 14}, "structure": {"cell": {"a": 8.142, "b": 6.38, "c": 7.414, "beta": 107.22}, "sites": [["In", "4e", 0.1875, 0.159, 0.3659], ["Te", "4e", 0.357, 0.0284, 0.7305], ["Se", "4e", 0.0991, 0.6417, 0.6013]], "relaxed_in": "r²SCAN+rVV10", "starting_structure": "a calculated one from the Alexandria database"}, "ground_state": {"method": "r²SCAN+rVV10", "program": "dft", "energy_above_hull_meV_per_atom": 105, "magnetic_order": "none"}, "notes_on_the_results": {"notes": ["ε∞ is 12.66 and ε₀ is 22.0, and 1/ε∞ − 1/ε₀, as a mean over directions, is 0.0319. The longitudinal polar modes that screen most lie between 8 and 24 meV.", "Electrons, at a point near k = (0, 0.19, 0): the conductivity mass is 0.26, and α uses ⟨√m⟩² = 0.27. Summed over the polar modes, α is 0.52, and with a mean phonon of 14 meV the length √(ħ/2mω) is 31.6 Å. The polaron is bound by 7.5 meV, and its mass is 0.28. The conductivity mass and the polaron's mass are unsure, since they depend on how the band is interpolated and averaged between the calculated directions. None of these numbers for the electrons counts as a value, since in r²SCAN+rVV10 another valley at a point near k = (0.01, 0, 0.42), or a flat stretch of the band, lies within 0.05 eV of their edge, and the model leaves that out.", "Holes, at a point near k = (0.5, 0.48, −0.04): the conductivity mass is 0.44, and α uses ⟨√m⟩² = 0.69, over 2 bands. Summed over the polar modes, α is 0.83, and with a mean phonon of 14 meV the length √(ħ/2mω) is 19.6 Å. The polaron is bound by 12.1 meV, and its mass is 0.54. With the band's anisotropy, the coupling adds to the polaron's mass, to first order, as α = 1.11 would in a round band. By direction and band, the masses run from about 0.15 to 3.5 or more, so one mass stands for them only roughly. Another valley at a point near k = (0.13, 0, −0.49), 0.12 eV further from the gap, is left out.", "Each band within 0.12 eV of an edge is calculated out to 0.4 Å⁻¹ from it, and interpolated smoothly between the calculated directions. The conductivity mass is from the carriers' mean squared speed in those bands, by Boltzmann's weights. Their kT is set to two fifths of the phonons' energy, so that a parabolic band's current would be carried at that energy.", "For the coupling and the range of masses, a band is taken as a parabola in each direction, which understates α and the polaron's mass where it flattens further out. Where it doesn't reach the phonons' energy, the parabola is fitted where it comes nearest to that, and is rough. In the coupling, a split-off band counts by its Boltzmann factor at 300 K, or is left out if it's over 0.04 eV away and flat in some direction. A polaron's mass is the conductivity mass times the factor that Feynman's whole solution gives for the ellipsoid that best fits its band.", "With so narrow a calculated gap, ε∞ and a light band's mass can be far off, and the polarons' values with them."]}, "run_times": {"this_property": ["r²SCAN+rVV10 finite-difference Γ-point phonons with their ground state (12 atoms, 60 k-points): 9 s on one H100 GPU.", "r²SCAN DFPT permittivity and Born charges with their ground state (12 atoms, 60 k-points, further k-points of its own for the field's response): 1.8 min on 16 vCPUs (AMD EPYC).", "r²SCAN+rVV10 single point with band energies, 2 runs (12 atoms, 24 k-points): 16 s (bands at 196 k-points) and 24 s (bands at 393 k-points) on 16 vCPUs.", "r²SCAN+rVV10 single point with band energies, 7 runs (12 atoms, 24 k-points): from 9 s (bands at 1 k-point) to 29 s (bands at 25 k-points) on 4 vCPUs, summing to 2.0 min.", "r²SCAN+rVV10 single point with band energies (12 atoms, 24 k-points, bands at 393 k-points): 33 s on 16 vCPUs (Intel Xeon).", "Together these used 56 vCPU-minutes and 9 s of an H100."]}}